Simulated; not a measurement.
{"material": "amorphous Ti₃₃Pb₂₈Nb₂₀Si₁₉ oxide", "family": "optical oxide films and glasses", "design": {"base": "Ti", "second": "Pb", "second_percent": 28, "third": "Si", "third_percent": 19, "fourth": "Nb", "fourth_percent": 20}, "nominal_atomic_percent": {"Nb": 7.09, "O": 64.54, "Pb": 9.93, "Si": 6.74, "Ti": 11.7}, "method": "One cell of this glass, which learned potentials quenched from the melt and DFT then relaxed. One cell's values scatter about the glass's. Springs kept the hot anions from pairing. So fast a quench leaves more disorder than a real glass has, and the composition may really crystallise or unmix. VASP then calculated the cells in r²SCAN+rVV10 at one k-point, without spin. A cell counts as relaxed if no force is over 0.15 eV/Å. A learned potential proposes how the ions follow a strain or a field, and directions in which it slides are pinned. That can leave one cell's modulus a fifth too high. The moduli are Voigt's averages, an upper bound. Neighbours are counted within 1.32 times the cation's usual distance to its three nearest anions, and their means are over the cations. The mean bond length averages each kind of bond's median. The formation energy is from the elements' crystals and molecules, whose runs had their own cutoff and k-meshes, with no correction. The electrons' responses are plain r²SCAN's. The spectrum is of independent electrons on a finer mesh, with the empty bands raised by HSE06's shift. Tauc's line is fitted where α is 30,000 to 200,000 per cm, and no gap is given where it ends well below the cells' lowest transitions. The index is at 633 nm, from ε∞ in a finite field, with that spectrum's dispersion.", "check_against_measurements": {"summary": "Against measurements on dense films and bulk glasses of oxides and oxynitrides, this method's mean error, and its root-mean-square error in a change, were: density 1% low and 5% (45 cases); Young's modulus 18% low and 21% (29 cases); index 1% high and 3% (34 cases); dielectric constant κ 3% low and 37% (76 cases); Tauc gap 13% low and 23% (31 cases, and 1 with no value). Over amorphous materials of all sorts, they were 1% high and 2% for 50 bond lengths, and 1% high and 13% for 53 coordination numbers. No formation energy or thermal conductivity was compared.", "properties": {"density": {"bar": "met", "least_change_taken_as_resolved": "12%"}, "Young's modulus": {"bar": "missed, with an error in a change of 21% (23% among films), against a bar of 11% and 64% for predicting no change", "least_change_taken_as_resolved": "26%"}, "refractive index": {"bar": "missed, with an error in a change of 4.1% among films, against a bar of 3.5% and 19% for predicting no change", "least_change_taken_as_resolved": "7%"}, "dielectric constant κ": {"bar": "missed, with an error in a change of 37% (45% among films), against a bar of 15% and 90% for predicting no change", "least_change_taken_as_resolved": "57%"}, "Tauc gap": {"bar": "missed, with an error in a change of 23%, against a bar of 9% and 39% for predicting no change", "least_change_taken_as_resolved": "26%"}, "mean bond length": {"bar": "missed, with an error in a change of 2.7% among films, against a bar of 2% and 22% for predicting no change", "least_change_taken_as_resolved": "4%"}, "mean coordination number": {"bar": "missed, with an error in a change of 13% (15% among films), against a bar of 10% and 69% for predicting no change", "least_change_taken_as_resolved": "17%"}}}, "atoms_in_the_cell": {"Nb": 6, "O": 63, "Pb": 10, "Si": 7, "Ti": 12}, "density_g_per_cm3": 5.023, "youngs_modulus_gpa": 57.082, "mean_coordination": 5.086, "mean_bond_length_angstrom": 2.058, "formation_energy_ev_per_atom": -2.736, "static_dielectric_constant": 16.89, "refractive_index": 2.11, "tauc_gap_ev": 3.647, "bulk_modulus_gpa": 43.559, "shear_modulus_gpa": 22.27, "electronic_dielectric_constant": 4.222, "hse06_gap_between_levels_at_gamma_ev": 3.822, "failures": [], "structure_from_the_learned_potential": {"cubic_cell_side_angstrom": 11.309, "positions_angstrom": {"Nb": [[1.337, 2.666, 8.086], [3.291, 7.755, 7.577], [1.889, 5.894, 11.293], [0.043, 1.231, 2.344], [4.985, 1.909, 7.579], [8.933, 6.115, 6.479]], "O": [[5.343, 4.004, 7.228], [9.787, 0.926, 3.655], [1.222, 2.252, 9.881], [6.512, 2.352, 8.59], [7.274, 6.249, 7.659], [5.768, 0.214, 7.062], [0.202, 3.084, 3.506], [0.167, 5.296, 10.421], [8.558, 3.563, 3.545], [9.172, 2.025, 6.17], [4.962, 6.945, 2.876], [3.383, 2.906, 8.25], [5.313, 7.712, 8.47], [3.311, 9.28, 8.636], [2.79, 4.336, 10.962], [1.936, 9.719, 4.329], [10.524, 6.285, 7.973], [5.238, 5.102, 9.438], [7.52, 2.34, 1.464], [1.41, 1.957, 1.408], [4.094, 8.42, 5.986], [4.462, 2.101, 5.713], [1.278, 0.999, 4.325], [10.674, 7.218, 5.499], [10.235, 4.55, 5.873], [10.673, 2.974, 8.078], [1.236, 3.047, 6.026], [0.036, 9.963, 6.277], [6.5, 9.131, 6.326], [0.331, 10.681, 2.155], [4.006, 0.692, 8.945], [4.78, 1.679, 3.133], [10.66, 9.65, 11.303], [0.966, 7.739, 10.585], [3.172, 6.525, 9.221], [8.395, 4.22, 7.383], [7.473, 9.373, 9.039], [3.635, 5.894, 6.775], [8.08, 6.138, 4.929], [1.714, 4.599, 8.129], [7.03, 1.063, 4.309], [6.449, 11.23, 1.945], [9.337, 4.417, 1.178], [10.817, 8.733, 8.915], [8.895, 8.069, 7.035], [7.049, 4.969, 1.692], [10.002, 1.443, 1.078], [5.122, 8.828, 11.056], [3.528, 6.916, 0.407], [3.191, 10.784, 6.508], [8.982, 10.319, 1.786], [7.806, 4.354, 10.067], [9.17, 6.83, 10.667], [5.232, 4.156, 4.025], [10.648, 8.258, 2.327], [6.47, 6.651, 11.056], [7.837, 0.226, 10.773], [1.294, 5.727, 1.674], [1.431, 0.829, 7.487], [1.463, 7.774, 7.134], [2.817, 3.207, 3.956], [1.426, 10.475, 9.859], [5.138, 10.565, 4.181]], "Pb": [[3.068, 2.118, 11.246], [4.107, 8.695, 1.844], [0.977, 7.836, 3.702], [4.758, 4.998, 1.845], [7.442, 9.009, 11.28], [7.88, 0.237, 8.419], [10.567, 5.139, 3.082], [10.338, 3.144, 10.59], [5.594, 6.297, 4.978], [1.179, 5.501, 6.139]], "Si": [[1.409, 2.616, 4.501], [10.454, 9.673, 1.612], [9.68, 3.379, 6.871], [0.435, 9.263, 10.171], [4.381, 2.812, 4.262], [5.861, 0.467, 3.34], [8.055, 3.732, 2.008]], "Ti": [[1.541, 10.853, 5.553], [7.923, 5.593, 11.294], [3.714, 4.835, 8.273], [7.032, 8.203, 7.76], [8.613, 1.9, 4.433], [6.667, 4.441, 8.437], [10.84, 8.376, 6.945], [2.646, 10.975, 8.473], [10.695, 6.792, 9.676], [4.973, 10.112, 5.93], [8.103, 0.572, 1.139], [4.851, 7.218, 10.253]]}}, "structure_relaxed_by_dft": {"cubic_cell_side_angstrom": 11.337, "positions_angstrom": {"Nb": [[1.345, 2.682, 8.101], [3.297, 7.777, 7.594], [1.898, 5.905, 11.307], [0.029, 1.238, 2.331], [4.992, 1.919, 7.608], [8.959, 6.136, 6.483]], "O": [[5.362, 4.019, 7.241], [9.757, 0.954, 3.604], [1.217, 2.274, 9.901], [6.522, 2.371, 8.607], [7.291, 6.264, 7.68], [5.762, 0.207, 7.101], [0.19, 3.081, 3.512], [0.173, 5.307, 10.444], [8.582, 3.607, 3.557], [9.237, 2.039, 6.161], [4.93, 6.939, 2.912], [3.392, 2.924, 8.285], [5.339, 7.738, 8.49], [3.336, 9.301, 8.656], [2.803, 4.351, 10.946], [1.935, 9.734, 4.336], [10.56, 6.293, 7.982], [5.259, 5.126, 9.442], [7.557, 2.345, 1.493], [1.397, 1.966, 1.398], [4.112, 8.437, 6.005], [4.45, 2.111, 5.751], [1.261, 0.99, 4.34], [10.686, 7.247, 5.524], [10.269, 4.583, 5.881], [10.712, 3.014, 8.087], [1.223, 3.046, 6.043], [0.053, 9.988, 6.315], [6.52, 9.159, 6.348], [0.32, 10.713, 2.18], [3.996, 0.7, 8.959], [4.783, 1.675, 3.167], [10.711, 9.656, 0.005], [0.984, 7.747, 10.596], [3.193, 6.549, 9.231], [8.415, 4.23, 7.374], [7.482, 9.41, 9.061], [3.663, 5.913, 6.791], [8.102, 6.162, 4.937], [1.726, 4.63, 8.126], [7.03, 1.102, 4.358], [6.488, 11.262, 2.0], [9.366, 4.426, 1.175], [10.839, 8.744, 8.94], [8.918, 8.083, 7.075], [7.065, 4.977, 1.677], [10.024, 1.432, 1.049], [5.154, 8.838, 11.078], [3.554, 6.921, 0.39], [3.176, 10.79, 6.528], [9.014, 10.33, 1.784], [7.838, 4.383, 10.07], [9.197, 6.843, 10.674], [5.226, 4.16, 4.055], [10.694, 8.27, 2.34], [6.494, 6.656, 11.07], [7.831, 0.215, 10.838], [1.322, 5.741, 1.667], [1.445, 0.844, 7.521], [1.462, 7.789, 7.152], [2.809, 3.195, 3.975], [1.421, 10.486, 9.861], [5.148, 10.597, 4.223]], "Pb": [[3.079, 2.131, 11.266], [4.115, 8.688, 1.835], [1.003, 7.838, 3.709], [4.763, 4.998, 1.865], [7.478, 9.038, 11.308], [7.893, 0.261, 8.492], [10.582, 5.161, 3.098], [10.355, 3.134, 10.608], [5.594, 6.312, 5.024], [1.193, 5.51, 6.137]], "Si": [[1.395, 2.608, 4.514], [10.491, 9.689, 1.624], [9.715, 3.4, 6.873], [0.436, 9.268, 10.192], [4.375, 2.813, 4.29], [5.876, 0.472, 3.386], [8.081, 3.752, 2.012]], "Ti": [[1.54, 10.867, 5.561], [7.95, 5.613, 11.31], [3.734, 4.852, 8.291], [7.055, 8.228, 7.78], [8.621, 1.934, 4.436], [6.696, 4.476, 8.437], [10.871, 8.393, 6.971], [2.647, 10.995, 8.481], [10.727, 6.79, 9.687], [4.989, 10.137, 5.974], [8.13, 0.568, 1.179], [4.877, 7.228, 10.269]]}}, "run_times": ["melt and quench on the learned potential PET-MAD-S 1.6 (with VASP's single points, to correct its pressure), 6 runs (98 to 102 atoms): 4,788 to 9,299 s each on 4 vCPUs (AMD EPYC).", "r²SCAN+rVV10 relaxation in VASP, 6 runs (98 to 102 atoms): 460 to 4,629 s each on 16 vCPUs (AMD EPYC, Intel Xeon).", "r²SCAN response to a field in VASP, 4 runs (98 to 102 atoms): 2,297 to 3,839 s each on 16 vCPUs (AMD EPYC).", "r²SCAN response to a field in VASP (again, by damped steps, as the Born charges had missed their sum rule), 4 runs (98 to 102 atoms): 2,121 to 5,799 s each on 16 vCPUs (AMD EPYC, Intel Xeon).", "r²SCAN+rVV10 force constants in VASP, 4 runs (98 to 102 atoms): 626 to 1,550 s each on 16 vCPUs (AMD EPYC, Intel Xeon).", "r²SCAN+rVV10 elastic constants in VASP, 6 runs (98 to 102 atoms): 904 to 3,006 s each on 16 vCPUs (AMD EPYC, Intel Xeon).", "HSE06 levels in VASP, 4 runs (98 to 102 atoms): 285 to 459 s each on 16 vCPUs (AMD EPYC, Intel Xeon).", "r²SCAN optical spectrum in VASP, 4 runs (98 to 102 atoms): 677 to 1,287 s each on 16 vCPUs (AMD EPYC, Intel Xeon)."]}